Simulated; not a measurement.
{"formula": "Co2FeGa", "space_group": "Fm-3m", "property": "phonon spectrum", "method": {"name": "harmonic phonons by finite displacements in r²SCAN", "program": "The DFT code for the forces and phonopy 4.13 for the interpolation, with our own scripts for the force constants and sums", "known_error": "In our tests on crystals that r²SCAN makes magnetic metals, the highest optical frequency at Γ, without any longitudinal shift, was typically 4% from the measured one and at worst 19% (12 crystals), but it gave a stable ferromagnet (hcp Co) a large imaginary mode in two programs."}, "notes": ["The force constants are from frozen waves at 3 distinct wavevectors, on a superlattice that is at least 8 Å across.", "The electrons are smeared by 0.15 eV, which weakens any anomaly that comes from the Fermi surface.", "On a superlattice under 10 Å across the displacements may be off by 5% or more, since it has few of the long waves on which they rest.", "The sums over the modes are given whether or not the crystal survives to each temperature, and leave out anharmonicity, thermal expansion, the electrons' part and the spins' part.", "The k-points can move a metal's low modes far: in our tests a denser mesh raised one by half in one metal, and made a large imaginary one real in another.", "An instability that the Fermi surface causes between the calculated wavevectors could be missed, as could a weak one to a uniform strain.", "The Debye temperature is that of a Debye spectrum with the same mean frequency, and can lie far from the usual one, which rests on the sound waves.", "The dispersion's lines are in the reciprocal axes of the conventional cell, and run from Γ up to the wave that doubles the primitive cell. A point with * is interpolated, which is least sure for the lowest branches, and can make a real mode imaginary. On a superlattice under 10 Å across, a low mode with * can be off by half or more, as one was in our test of HfVGe.", "The remaining notes are on the crystal's structure and ground state.", "r²SCAN can give a metal moments that are too large, or that the real one lacks, and can choose the wrong order."], "structure": {"cell": {"a": 5.671}, "sites": [["Co", "8c", 0.25, 0.25, 0.25], ["Fe", "4a", 0, 0, 0], ["Ga", "4b", 0.5, 0.5, 0.5]], "relaxed_in": "r²SCAN", "starting_structure": "a measured one from the Crystallography Open Database"}, "values": {"has_imaginary_modes": false, "highest_frequency_cm-1": 301, "optical_frequencies_at_gamma_cm-1": [224, 224, 224, 248, 248, 248, 267, 267, 267], "frequencies_at_zone_boundary_cm-1": {"X": [132, 132, 181, 211, 211, 216, 216, 220, 258, 276, 301, 301], "L": [142, 142, 161, 161, 199, 226, 260, 260, 261, 263, 275, 275]}, "dispersion_cm-1": {"(ζ, 0, 0)": {"ζ = 0": [0, 0, 0, 224, 224, 224, 248, 248, 248, 267, 267, 267], "ζ = 1/4*": [61, 61, 87, 207, 207, 220, 244, 261, 261, 267, 267, 272], "ζ = 1/2*": [115, 115, 161, 181, 181, 211, 234, 256, 256, 281, 283, 283], "ζ = 3/4*": [138, 138, 181, 181, 185, 224, 231, 240, 240, 283, 296, 296], "ζ = 1": [132, 132, 181, 211, 211, 216, 216, 220, 258, 276, 301, 301]}, "(ζ, ζ, 0)": {"ζ = 0": [0, 0, 0, 224, 224, 224, 248, 248, 248, 267, 267, 267], "ζ = 1/4*": [68, 83, 128, 198, 200, 218, 239, 261, 264, 269, 271, 274], "ζ = 1/2*": [114, 143, 169, 191, 208, 224, 230, 243, 246, 280, 283, 287], "ζ = 3/4*": [130, 159, 172, 208, 208, 210, 217, 225, 270, 281, 285, 298], "ζ = 1": [132, 132, 181, 211, 211, 216, 216, 220, 258, 276, 301, 301]}, "(ζ, ζ, ζ)": {"ζ = 0": [0, 0, 0, 224, 224, 224, 248, 248, 248, 267, 267, 267], "ζ = 1/8*": [47, 47, 82, 209, 216, 216, 251, 251, 262, 266, 269, 269], "ζ = 1/4*": [88, 88, 152, 199, 199, 199, 255, 255, 257, 272, 272, 277], "ζ = 3/8*": [122, 122, 178, 178, 186, 225, 243, 258, 258, 274, 274, 278], "ζ = 1/2": [142, 142, 161, 161, 199, 226, 260, 260, 261, 263, 275, 275]}}, "density_of_states": {"bin_width_cm-1": 20, "percent_of_modes": [0, 0, 0, 1, 1, 2, 7, 6, 9, 11, 9, 13, 12, 12, 16, 0]}, "mean_frequency_cm-1": 218, "mean_frequency_by_element_cm-1": {"Co": 222, "Fe": 228, "Ga": 198}, "debye_temperature_of_the_mean_frequency_K": 418, "widest_gap_cm-1": 0, "zero_point_energy_meV_per_atom": 40.5, "vibrational_free_energy_meV_per_atom": {"50 K": 40, "100 K": 39, "200 K": 27, "298 K": 4, "600 K": -105, "1000 K": -309}, "vibrational_entropy_J_per_K_mol_atoms": {"50 K": 0.9, "100 K": 5.8, "200 K": 17.3, "298 K": 25.9, "600 K": 42.5, "1000 K": 55.0}, "isochoric_heat_capacity_J_per_K_mol_atoms": {"50 K": 3.0, "100 K": 11.9, "200 K": 20.3, "298 K": 22.7, "600 K": 24.4, "1000 K": 24.7}, "isochoric_specific_heat_at_298_K_J_per_g_K": 0.372, "mean_on_site_force_constant_N_per_m": {"Co": 182, "Fe": 178, "Ga": 177}, "rms_displacement_along_one_axis_at_298_K_Å": {"Co": 0.06, "Fe": 0.059, "Ga": 0.063}, "rms_displacement_along_one_axis_at_0_K_Å": {"Co": 0.037, "Fe": 0.038, "Ga": 0.037}}, "ground_state": {"method": "r²SCAN", "program": "dft", "energy_above_hull_meV_per_atom": 0, "magnetic_order": "ferromagnetic"}, "notes_on_the_results": {"notes": ["The zone's boundary is listed only where a wave doubles the cell. The softest mode there has 51% of its kinetic energy on Ga and 44% on Co, and moves the atoms mostly across the wavevector. Ga moves furthest.", "The spectrum has no gap wider than 6 cm⁻¹.", "The forces are those of its calculated ferromagnetic order at 0 K."]}, "run_times": {"this_property": ["r²SCAN single point (4 atoms, 14×14×14 k-mesh, spin-polarised): 23 s on 4 vCPUs (AMD EPYC).", "r²SCAN single point, 6 runs (spin-polarised): from 57 s (4 atoms, 14×14×14 k-mesh) to 5.0 min (8 atoms, 1,372 k-points) on 16 vCPUs (AMD EPYC), summing to 17 min.", "phonopy, phonon spectrum and thermal properties from given force constants (4 atoms): 2 s on 4 vCPUs (Intel Xeon).", "phonopy, phonon density of states from given force constants (4 atoms): 2 s on 4 vCPUs (AMD EPYC).", "phonopy, phonon dispersion from given force constants (4 atoms): 1 s on 4 vCPUs (Intel Xeon).", "Together these used 4.6 vCPU-hours."]}}